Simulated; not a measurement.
{"material": "amorphous Ti₇₁Al₂₀Nb₉ oxide", "nominal_atomic_percent": {"Al": 6.79, "Nb": 3.06, "O": 66.04, "Ti": 24.11}, "how_its_cells_were_made": "The learned potential PET-MAD-S 1.6 cooled 6 melts of about 101 atoms (starting temperature 2800 to 3300 K) at 62 to 72 K/ps, with its pressure corrected to DFT's, to 45% of their starting temperature, and then to 300 K in a few ps. VASP, in r²SCAN+rVV10 without spin, then relaxed each glass's atoms and volume at 0 K. Springs kept the hot anions from pairing. So fast a quench leaves more disorder than a real glass has, and the composition may really crystallise or unmix.", "cell": "Number 5 of 6. One cell's values scatter about the glass's.", "atoms_in_the_cell": {"Al": 7, "Nb": 3, "O": 66, "Ti": 24}, "structure": {"method": "A learned potential's quench, last relaxed in r²SCAN+rVV10 by our DFT code.", "cubic_cell_side_angstrom": 10.452, "positions_angstrom": {"Al": [[3.92, 3.05, 7.74], [2.8, 2.15, 2.06], [0.36, 7.51, 4.08], [2.56, 2.22, 4.93], [7.94, 7.11, 3.11], [1.39, 9.9, 5.27], [4.55, 8.77, 9.83]], "Nb": [[7.94, 3.31, 5.16], [5.27, 5.84, 5.93], [8.16, 9.14, 9.05]], "O": [[6.41, 0.76, 2.32], [0.25, 0.33, 6.79], [9.57, 7.51, 2.97], [2.37, 3.98, 2.3], [9.14, 9.85, 10.42], [0.74, 4.6, 9.85], [4.44, 7.1, 8.64], [3.87, 2.19, 3.66], [8.59, 3.07, 3.39], [4.33, 4.91, 7.24], [8.6, 4.6, 10.27], [1.33, 1.9, 3.52], [0.93, 5.95, 4.66], [1.85, 3.8, 5.2], [0.19, 6.83, 0.4], [5.37, 2.46, 8.55], [5.78, 0.3, 6.74], [10.04, 7.91, 5.75], [0.8, 9.55, 1.34], [10.24, 10.32, 4.44], [10.25, 4.52, 1.91], [4.31, 2.42, 0.92], [7.94, 2.63, 7.19], [10.1, 8.38, 8.57], [5.76, 4.99, 9.79], [6.89, 8.38, 2.51], [0.43, 3.33, 7.48], [1.61, 2.03, 0.53], [9.82, 6.01, 7.66], [4.1, 2.54, 6.07], [6.77, 3.13, 1.1], [9.64, 2.22, 5.43], [6.48, 4.55, 5.25], [2.54, 1.81, 8.13], [5.07, 10.02, 0.64], [7.04, 0.78, 9.68], [3.02, 0.33, 2.24], [7.77, 9.89, 4.97], [9.67, 1.38, 1.8], [7.9, 8.41, 7.0], [3.84, 9.8, 8.57], [5.33, 7.39, 0.42], [6.63, 1.98, 4.82], [8.08, 7.15, 9.61], [3.94, 5.68, 4.59], [1.89, 7.34, 8.91], [5.22, 9.96, 4.38], [1.8, 5.81, 7.1], [2.87, 8.4, 0.47], [6.3, 8.76, 9.06], [1.85, 8.86, 6.69], [9.12, 4.9, 5.63], [6.85, 6.08, 7.41], [7.44, 6.94, 4.84], [3.07, 5.72, 0.17], [4.11, 8.25, 2.67], [2.97, 3.95, 8.96], [1.31, 10.14, 9.37], [7.66, 5.55, 2.3], [1.67, 8.71, 3.97], [2.63, 0.6, 5.62], [10.19, 1.78, 9.27], [5.17, 7.73, 6.03], [8.45, 0.19, 7.67], [4.88, 5.27, 2.12], [2.1, 6.47, 2.43]], "Ti": [[2.45, 9.18, 2.26], [5.23, 4.06, 0.83], [10.05, 1.53, 3.63], [3.1, 5.85, 8.7], [0.82, 7.49, 7.41], [2.4, 10.42, 7.86], [9.13, 9.65, 6.05], [8.42, 4.14, 1.68], [6.68, 1.43, 8.01], [5.59, 9.49, 2.47], [6.21, 9.23, 5.81], [1.39, 2.9, 9.31], [9.59, 5.87, 9.6], [5.91, 1.25, 0.71], [8.29, 6.57, 6.38], [1.25, 5.23, 1.17], [0.54, 4.73, 6.24], [0.09, 0.7, 0.4], [2.4, 5.13, 3.82], [1.03, 8.49, 10.21], [4.99, 1.36, 4.91], [3.99, 6.75, 1.5], [6.24, 6.62, 9.26], [9.74, 1.79, 7.39]]}}, "density": {"method": "The volume that VASP's r²SCAN+rVV10 gave after the learned potential's quench.", "known_error": "It was 4% from the measured density (root mean square) in 45 oxide glasses and dense films.", "g_per_cm3": 3.89}, "thermal_conductivity": {"method": "Calculated by the harmonic theory of Allen and Feldman, in r²SCAN+rVV10 without spin, by our plane-wave PAW DFT code. That relaxed the cell's atoms again at its volume, to 0.003 eV/Å, and found its force constants by perturbation theory, at 500 eV and Γ. They were interpolated to 4×4×4 wavevectors, with the long-ranged forces of the Born charges. A mode's diffusivity sums its couplings to the others by the heat flux, and we gave that sum's delta function a Gaussian's standard deviation of 1.3 meV, which is four spacings of the lower half of the modes. The modes have Bose–Einstein statistics, and the structure is frozen at every temperature. Anharmonicity, the long free paths of sound waves, any electrons' heat and a film's interfaces are left out.", "known_error": "It usually reads low, and it failed its check on films. For about 55 bulk oxide glasses at room temperature, it gave a median 0.8 of the measured value, and 0.65 to 1.1 for eight in ten. About a quarter of those were measured as diffusivities, which we multiplied by our own heat capacities. For 19 oxide and nitride films the median was 0.8 too, but that range was 0.5 to 1.6, and it predicted the changes between one laboratory's films no better than assuming none. In–Zn and In–Ga–Zn oxides read 0.45 to 0.75, and no oxide of Hf or Zr could be checked. Other temperatures are nearly unchecked, and the cold values can be much lower still, as Si₃N₄'s was at 100 K.", "at_300_k_w_per_m_k": 1.15, "along_x_y_and_z_at_300_k_w_per_m_k": [1.09, 1.26, 1.09], "by_temperature_w_per_m_k": {"100 K": 0.505, "150 K": 0.746, "200 K": 0.924, "250 K": 1.05, "300 K": 1.15, "400 K": 1.26, "500 K": 1.33, "600 K": 1.37}}, "dielectric_response": {"method": "Perturbation theory in r²SCAN+rVV10 by our DFT code, on a shifted 2×2×2 mesh, with the ions' part from the harmonic modes at Γ. One soft mode can dominate that part in a cell.", "known_error": "These weren't themselves checked against measurements. In 356 oxide cells both constants were a median 2% above those of a method in VASP, whose static constant erred by about 25% against measured oxides. That one was 1.6 to 1.8 times too high for five of nine films with much La or Zr, and only 0.4 to 0.6 of the four highest measured constants, those of Nb₂O₅, SrTa₂O₆, LaLuO₃ and a bismuth borate.", "electronic_dielectric_constant": 4.93, "static_dielectric_constant": 23.8, "mean_born_charges_e": {"Al": 3.41, "Nb": 6.68, "O": -2.47, "Ti": 4.97}}, "run_times": ["r²SCAN+rVV10 relaxation, perturbation theory with a field and Allen–Feldman sums in our DFT code (100 atoms): 573 s on 16 vCPUs (AMD EPYC)."]}